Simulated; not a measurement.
{"formula": "HfRuP", "space_group": "P-62m", "property": "Raman spectrum", "method": {"name": "harmonic modes at Γ, from force constants by perturbation theory in r²SCAN", "program": "The DFT code, with our own scripts for the modes and their symmetries", "known_error": "In our tests on 8 metals, half of 23 measured Raman lines were met within 2.1%, but three were 13 to 15% off."}, "notes": ["Only a few kinds of bond are examined in naming a mode's motion, so it may also stretch others.", "The lines' areas aren't calculated.", "The k-points can move a metal's low modes far: in our tests a denser mesh raised one by half in one metal, and made a large imaginary one real in another.", "The values leave out spin–orbit coupling."], "caution": "Some of these results are doubtful; see the notes after them.", "structure": {"cell": {"a": 6.396, "c": 3.781}, "sites": [["Hf", "3f", 0.4166, 0, 0], ["Ru", "3g", 0.7536, 0, 0.5], ["P", "1a", 0, 0, 0], ["P", "2d", "1/3", "2/3", 0.5]], "relaxed_in": "r²SCAN", "starting_structure": "a calculated one from the Materials Project"}, "values": {"lines_allowed_by_symmetry": 10, "strongest_line_cm-1": null, "strongest_line_percent_of_area": null, "strongest_line_efficiency_1e-9_per_cm_per_sr": null, "total_efficiency_1e-9_per_cm_per_sr": null, "lines": [{"frequency_cm-1": 72, "symmetry": "E″", "kinetic_energy_and_motion": "Ru 100%"}, {"frequency_cm-1": 101, "symmetry": "E′", "kinetic_energy_and_motion": "Hf 86%"}, {"frequency_cm-1": 128, "symmetry": "E″", "kinetic_energy_and_motion": "Hf 100%"}, {"frequency_cm-1": 131, "symmetry": "A1′", "kinetic_energy_and_motion": "Hf 100%"}, {"frequency_cm-1": 142, "symmetry": "E′", "kinetic_energy_and_motion": "Ru 58%, Hf 40%"}, {"frequency_cm-1": 215, "symmetry": "E′", "kinetic_energy_and_motion": "Ru 83%"}, {"frequency_cm-1": 254, "symmetry": "A1′", "kinetic_energy_and_motion": "Ru 100%"}, {"frequency_cm-1": 295, "symmetry": "E′", "kinetic_energy_and_motion": "P 78%; stretches Ru–P"}, {"frequency_cm-1": 349, "symmetry": "E′", "kinetic_energy_and_motion": "P 89%; stretches Ru–P"}, {"frequency_cm-1": 363, "symmetry": "E′", "kinetic_energy_and_motion": "P 96%; stretches Ru–P"}], "optical_modes_by_where_symmetry_allows_them": {"Raman": "2A1′ + 2E″", "infrared": "3A2″", "Raman and infrared": "6E′", "neither Raman nor infrared": "A1″ + 2A2′"}}, "ground_state": {"method": "r²SCAN", "program": "dft", "energy_above_hull_meV_per_atom": 14, "magnetic_order": "none"}, "notes_on_the_results": {"notes": ["In r²SCAN the crystal has no gap, so any laser would be in resonance.", "A separate calculation of its harmonic spectrum, by frozen waves, found no imaginary mode at its own wavevectors.", "The remaining notes are on the crystal's structure and ground state.", "The crystal lies 14 meV per atom above another structure of this formula, one built by analogy with a form of ZrRuP, in space group Pnma."]}, "run_times": {"this_property": ["r²SCAN DFPT Γ-point phonons with their ground state (9 atoms, 832 k-points): 16 min on 16 vCPUs (AMD EPYC)."]}}